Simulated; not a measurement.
{"formula": "Y2MgS4", "space_group": "Pnma", "property": "band gap under pressure", "method": {"name": "r²SCAN, from cells of slightly less and more volume with the shape and atoms relaxed, at 0 K", "program": "dft", "known_error": "In our tests of r²SCAN on nine mostly stiff crystals without moments, the gap's dE/d ln V was on average 1.0 eV from the measured one and its dE/dP 7 meV per GPa, though a soft crystal's error per GPa can be many times that."}, "notes": ["The remaining notes are on the crystal's structure and ground state.", "The gap in r²SCAN is typically 20 to 30% too narrow, by our tests."], "caution": "The crystal's structure or ground state is in some doubt; see the notes after the results.", "structure": {"cell": {"a": 13.47, "b": 7.884, "c": 6.515}, "sites": [["Y", "4a", 0, 0, 0], ["Y", "4c", 0.2312, 0.25, 0.4924], ["Mg", "4c", 0.404, 0.25, 0.9204], ["S", "4c", 0.0692, 0.25, 0.7439], ["S", "4c", 0.4096, 0.25, 0.2864], ["S", "8d", 0.1701, 0.5099, 0.237]], "relaxed_in": "r²SCAN", "starting_structure": "a calculated one from the Materials Project"}, "values": {"gap_slope_with_pressure_meV_per_GPa": -24.2, "gap_slope_with_log_volume_eV": 1.6, "least_direct_gap_slope_with_log_volume_eV": 1.6, "hydrostatic_bulk_modulus_GPa": 66.0}, "ground_state": {"method": "r²SCAN", "program": "dft", "energy_above_hull_meV_per_atom": 23, "band_gap_eV": 2.92, "magnetic_order": "none"}, "notes_on_the_results": {"notes": ["With 2% less and more volume (steps of 0.02 in ln V), and the shape and atoms relaxed, the pressure changes by +1.37 and −1.27 GPa, which is a bulk modulus of 66.0 GPa. Each 1% of volume changes a by 0.43%, b by 0.34% and c by 0.23%.", "The r²SCAN gap changes by −34 meV when squeezed and by +30 meV when stretched, so dE/d ln V is 1.60 eV and dE/dP is −24.2 meV per GPa.", "The gap stays direct, so the least direct gap has nearly the same slope.", "The remaining notes are on the crystal's structure and ground state.", "Another structure of this formula, one from the Materials Project in space group Fd-3m, lies 12 meV per atom below the crystal."]}, "run_times": {"this_property": ["r²SCAN relaxation in a fixed cell, 6 runs (28 atoms, 72 k-points): from 17 s (3 steps) to 65 s (4 steps) on 16 vCPUs, summing to 3.3 min.", "r²SCAN single point with band energies, 3 runs (28 atoms, 18 k-points, bands at 33 k-points): 17 to 29 s each on 16 vCPUs (Intel Xeon), summing to 69 s.", "Together these used 71 vCPU-minutes."]}}